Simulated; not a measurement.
{"material": "amorphous Ta₅₂Ba₁₉Ti₁₇Zr₁₂ oxide", "nominal_atomic_percent": {"Ba": 6.19, "O": 67.43, "Ta": 16.94, "Ti": 5.54, "Zr": 3.91}, "how_its_cells_were_made": "The learned potential PET-MAD-S 1.6 cooled 6 melts of about 100 atoms (starting temperature 3900 to 4400 K) at 85 to 97 K/ps, with its pressure corrected to DFT's, to 45% of their starting temperature, and then to 300 K in a few ps. VASP, in r²SCAN+rVV10 without spin, then relaxed each glass's atoms and volume at 0 K. Springs kept the hot anions from pairing. So fast a quench leaves more disorder than a real glass has, and the composition may really crystallise or unmix.", "cells": 6, "density": {"method": "The volume that VASP's r²SCAN+rVV10 gave after the learned potential's quench.", "known_error": "It was 4% from the measured density (root mean square) in 45 oxide glasses and dense films.", "g_per_cm3": 6.5}, "thermal_conductivity": {"method": "Calculated by the harmonic theory of Allen and Feldman, in r²SCAN+rVV10 without spin, by our plane-wave PAW DFT code. That relaxed each cell's atoms again at its volume, to 0.003 eV/Å, and found its force constants by perturbation theory, at 500 eV and Γ. They were interpolated to 4×4×4 wavevectors, with the long-ranged forces of the Born charges. A mode's diffusivity sums its couplings to the others by the heat flux, and we gave that sum's delta function a Gaussian's standard deviation of 1 to 1.1 meV, which is four spacings of the lower half of the modes. The modes have Bose–Einstein statistics, and the structure is frozen at every temperature. Anharmonicity, the long free paths of sound waves, any electrons' heat and a film's interfaces are left out.", "known_error": "It usually reads low, and it failed its check on films. For about 55 bulk oxide glasses at room temperature, it gave a median 0.8 of the measured value, and 0.65 to 1.1 for eight in ten. About a quarter of those were measured as diffusivities, which we multiplied by our own heat capacities. For 19 oxide and nitride films the median was 0.8 too, but that range was 0.5 to 1.6, and it predicted the changes between one laboratory's films no better than assuming none. In–Zn and In–Ga–Zn oxides read 0.45 to 0.75, and no oxide of Hf or Zr could be checked. Other temperatures are nearly unchecked, and the cold values can be much lower still, as Si₃N₄'s was at 100 K.", "numerical_tests": "In tests on three to fourteen oxide cells each, other k-points, a higher cutoff or HSE06 moved the value at 300 K by under 2%. Twice the atoms moved Al₂O₃'s by 2%, and SiO₂'s by −1 ± 8%. VASP's force constants, with our own sum, agreed within 3% in two cells.", "cautions": ["Some of these results are doubtful; see the notes after them."], "at_300_k_w_per_m_k": 0.646, "its_standard_error_over_the_cells": 0.02, "by_cell_at_300_k_w_per_m_k": {"1": 0.634, "2": 0.714, "3": 0.606, "4": 0.652, "5": 0.67, "6": 0.601}, "thermal_diffusivity_at_300_k_mm2_per_s": 0.297, "by_temperature_w_per_m_k": {"100 K": 0.335, "150 K": 0.452, "200 K": 0.538, "250 K": 0.601, "300 K": 0.646, "400 K": 0.705, "500 K": 0.739, "600 K": 0.759}, "notes_on_the_results": {"cautions": ["In cell 1, some interpolated modes away from Γ are imaginary, and are left out."]}}, "minimum_thermal_conductivity": {"method": "Cahill and Pohl's formula, for comparison, with the speeds of sound from Voigt's averages of VASP's r²SCAN+rVV10 elastic constants. For those a learned potential proposed how the ions follow a strain.", "known_error": "For about 75 oxides and nitrides, the value at 300 K was a median 1.0 times the measured one, and 0.7 to 1.6 for eight in ten. Such cells' Young's moduli average about a fifth under the measured ones, so the speeds are probably a tenth low.", "longitudinal_and_transverse_speeds_km_per_s": [4.29, 2.24], "at_300_k_w_per_m_k": 0.77, "at_high_temperature_w_per_m_k": 0.83}, "thermodynamics": {"method": "Our harmonic sums over the same r²SCAN+rVV10 modes of our DFT code, at constant volume.", "known_error": "They weren't checked against measurements. They leave out anharmonicity, expansion, the glass transition and the configurational entropy.", "heat_capacity_j_per_g_k": {"100 K": 0.15, "150 K": 0.216, "200 K": 0.267, "250 K": 0.306, "300 K": 0.335, "400 K": 0.372, "500 K": 0.394, "600 K": 0.408}, "vibrational_entropy_at_300_k_j_per_k_and_mole_of_atoms": 21.2, "zero_point_energy_mev_per_atom": 68.4}, "vibrations": {"method": "Our sums over the same harmonic r²SCAN+rVV10 modes and Allen–Feldman diffusivities of our DFT code, with the cells pooled. A participation ratio is 1 where all atoms share a mode's energy equally.", "known_error": "They weren't checked against measurements. In four cells of various glasses, VASP's wavenumbers agreed within about 5 cm⁻¹ (root mean square). So small a cell describes the lowest band poorly, and overstates a localised mode's participation ratio.", "columns": ["per cent of the modes", "their mean diffusivity in mm²/s", "per cent of the conductivity at 300 K", "their mean participation ratio at Γ", "per cent of the infrared intensity at Γ, by the Born charges of every cell"], "by_wavenumber_per_cm": {"0 to 50": [3.1, 0.582, 7.9, 0.14, 0.1], "50 to 100": [9.9, 0.394, 17.2, 0.2, 0.9], "100 to 150": [8.9, 0.33, 12.8, 0.29, 1.9], "150 to 200": [8.7, 0.279, 10.2, 0.38, 3.6], "200 to 250": [8.4, 0.265, 9.1, 0.39, 6.1], "250 to 300": [7.6, 0.29, 8.6, 0.38, 7.4], "300 to 350": [7.1, 0.287, 7.5, 0.36, 8.8], "350 to 400": [6.5, 0.257, 5.8, 0.33, 7.3], "400 to 450": [6.0, 0.237, 4.6, 0.3, 7.9], "450 to 500": [5.5, 0.212, 3.5, 0.24, 8.6], "500 to 550": [4.4, 0.223, 2.7, 0.21, 10.2], "550 to 600": [4.1, 0.246, 2.5, 0.2, 9.0], "600 to 650": [4.4, 0.235, 2.3, 0.2, 9.0], "650 to 700": [4.2, 0.236, 2.0, 0.22, 8.5], "700 to 750": [2.1, 0.272, 1.0, 0.2, 4.4], "750 to 800": [2.1, 0.281, 0.9, 0.22, 2.0], "800 to 850": [2.8, 0.227, 0.9, 0.18, 1.8], "850 to 900": [2.3, 0.168, 0.5, 0.14, 1.7], "900 to 950": [1.4, 0.085, 0.1, 0.08, 0.7], "950 to 1000": [0.4, 0.049, 0.0, 0.08, 0.2]}}, "dielectric_response": {"method": "Perturbation theory in r²SCAN+rVV10 by our DFT code, on a shifted 2×2×2 mesh, with the ions' part from the harmonic modes at Γ. One soft mode can dominate that part in a cell, so these are medians over every cell.", "known_error": "These weren't themselves checked against measurements. In 356 oxide cells both constants were a median 2% above those of a method in VASP, whose static constant erred by about 25% against measured oxides. That one was 1.6 to 1.8 times too high for five of nine films with much La or Zr, and only 0.4 to 0.6 of the four highest measured constants, those of Nb₂O₅, SrTa₂O₆, LaLuO₃ and a bismuth borate.", "electronic_dielectric_constant": 4.18, "static_dielectric_constant": 19.3, "mean_born_charges_e": {"Ba": 2.91, "O": -2.41, "Ta": 5.79, "Ti": 4.7, "Zr": 5.25}}, "run_times": ["r²SCAN+rVV10 relaxation, perturbation theory with a field and Allen–Feldman sums in our DFT code, 6 runs (98 to 104 atoms): 557 to 966 s each on 16 vCPUs (AMD EPYC)."]}